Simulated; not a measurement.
{"formula": "NaCa3SbO6", "space_group": "R-3c", "property": "relaxed structure and formation energy", "method": {"name": "r²SCAN", "program": "dft", "known_error": "On oxides and halides in our tests, it missed measured formation enthalpies by 0.07 eV per atom and volumes by 1% on average. Its competing phases and elements may have used any of our builds. Put on one zero, their energies agreed within 0.13 meV per atom in nine of ten, but about one magnetic run in fifty ended in another state."}, "notes": ["A learned potential took the relaxation's first steps, and DFT finished it. No distortion of lower symmetry was looked for, except any that an order of spins or orbitals brings, so the crystal may be unstable against one.", "The values with spin–orbit coupling rest on a further run, with no atom moved. All the others leave it out.", "The hull is built from a list of measured and predicted phases of these elements, in the same method. Most of those were relaxed by a learned potential and then loosely by DFT, which in a few left the potential's cell as it was.", "The formation energy is relative to bcc Na, fcc Ca, rhombohedral Sb and O₂ molecules.", "Our list of phases has no other structure of this formula, so none was compared.", "The gap in r²SCAN is typically 20 to 30% too narrow, by our tests."], "values": {"formation_energy_eV_per_atom": -2.611, "energy_above_hull_meV_per_atom": 0, "cohesive_energy_eV_per_atom": 5.06, "band_gap_eV": 4.12, "gap_is_direct": false, "least_direct_gap_eV": 4.37, "density_g_per_cm3": 4.2, "volume_Å3_per_atom": 12.97, "magnetic_order": "none", "formation_energy_with_spin_orbit_eV_per_atom": -2.607, "band_gap_with_spin_orbit_eV": 4.12, "least_direct_gap_with_spin_orbit_eV": 4.37, "dimensions_of_bonding": 3, "is_polar": false, "nearest_neighbours_Å": {"Sb–O": 1.99, "Ca–O": 2.35, "Na–O": 2.35}, "neighbours": {"Na": "6 O at 2.35 Å [distorted NaO₆ trigonal prism]", "Ca": "8 O (6 at 2.35 to 2.53 and 2 at 2.92 Å)", "Sb": "6 O at 1.99 Å [SbO₆ octahedron]", "O": "1 Sb at 1.99 Å, 4 Ca (3 at 2.35 to 2.53 and 1 at 2.92 Å) and 1 Na at 2.35 Å"}, "shortest_distances_of_other_pairs_Å": {"Na–Sb": 2.8, "Ca–Sb": 3.22, "Na–Ca": 3.23, "Ca–Ca": 3.6}, "lowest_mixture_of_other_formulas": [{"formula": "Na3Ca2SbO6", "space_group": "Fddd", "share_of_atoms": 0.364, "formation_energy_eV_per_atom": -2.325, "structure_is_by_analogy": true}, {"formula": "Ca2Sb2O7", "space_group": "Imma", "share_of_atoms": 0.333, "formation_energy_eV_per_atom": -2.36, "structure_is_from": "the Materials Project"}, {"formula": "CaO", "space_group": "Fm-3m", "share_of_atoms": 0.303, "formation_energy_eV_per_atom": -3.219, "structure_is_from": "the Materials Project"}], "energy_above_that_mixture_meV_per_atom": -3}, "structure": {"cell": {"a": 9.391, "c": 11.206}, "sites": [["Na", "6a", 0, 0, 0.25], ["Ca", "18e", 0.3443, 0, 0.25], ["Sb", "6b", 0, 0, 0], ["O", "36f", 0.0358, 0.1905, 0.3998]], "relaxed_in": "r²SCAN", "before_relaxation": {"source": "a guess, made by putting other elements into another crystal's structure, and relaxing or resizing it with learned potentials", "space_group": "R-3c", "cell": {"a": 9.401, "c": 11.187}, "sites": [["Na", "6a", 0, 0, 0.25], ["Ca", "18e", 0.3437, 0, 0.25], ["Sb", "6b", 0, 0, 0], ["O", "36f", 0.0367, 0.191, 0.3995]]}}, "notes_on_the_results": {"notes": ["Through its 6 O, Na shares faces with 2 Sb, edges with 9 Ca, and corners with 6 Ca. Through its 8 O, Ca shares faces with 4 Ca and 2 Sb, edges with 3 Na and 4 Ca, and corners with 2 Na, 4 Ca and 2 Sb. Through its 6 O, Sb shares faces with 2 Na and 6 Ca, and corners with 6 Ca.", "The relaxed crystal is itself among the listed phases, one built by analogy with a form of NaSr₃SbO₆.", "No moments survive from a start with parallel spins.", "The band gap is indirect, from a point near k = (0, 0, 1.34) to Γ. The least direct gap lies at Γ. Here k is in the reciprocal axes of the conventional cell."]}, "run_times": {"relaxation_and_ground_state": ["The learned potential PET-MAD, first guess at the structure, which DFT may not use (22 atoms): 14 s on 4 vCPUs (Intel Xeon).", "r²SCAN single point, 3 runs (22 atoms): from 8 s (3×3×3 k-mesh) to 15 s (128 k-points) on 4 vCPUs (AMD EPYC), summing to 36 s.", "r²SCAN relaxation (22 atoms, 32 k-points, 5 steps): 16 s on 4 vCPUs (Intel Xeon).", "r²SCAN single point with band energies (22 atoms, 32 k-points, bands at 42 k-points): 20 s on 16 vCPUs (Intel Xeon).", "r²SCAN single point with band energies, 2 runs (22 atoms, 32 k-points): 9 s (bands at 6 k-points) and 10 s (bands at 7 k-points) on 4 vCPUs (AMD EPYC).", "r²SCAN+SOC single point with band energies (22 atoms, 3×3×3 k-mesh, bands at 10 k-points): 13 s on 16 vCPUs (AMD EPYC).", "Together these used 14 vCPU-minutes."]}}